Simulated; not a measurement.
{"formula": "Bi2Fe4O9", "space_group": "Pbam", "property": "relaxed structure and ground state", "method": {"name": "r²SCAN", "program": "dft", "spin_orbit_shift_from": {"band gap": "r²SCAN+SOC", "formation energy": "r²SCAN+SOC"}, "in_general": "The crystal is relaxed with density functional theory in a plane-wave PAW code, using r²SCAN, a meta-GGA functional, with spin. DFT starts from a learned potential's guess (PET-MAD or PET-OMat) where that lies near the starting structure, and from the starting structure too where the guess goes far. A few collinear magnetic orders are tried wherever a moment survives, and the relaxation keeps the starting symmetry unless such an order lowers it. All this is at 0 K, for perfectly ordered crystals, without zero-point energy, spin–orbit coupling, a Hubbard U or long-range dispersion forces."}, "caution": "Some of these results are doubtful; see the notes after them.", "structure": {"cell": {"a": 8.012, "b": 8.45, "c": 6.006}, "sites": [["Bi", "4g", 0.1801, 0.324, 0], ["Fe", "4e", 0, 0, 0.2605], ["Fe", "4h", 0.1474, 0.6622, 0.5], ["O", "2d", 0, 0.5, 0.5], ["O", "4g", 0.1505, 0.0682, 0], ["O", "4h", 0.1362, 0.091, 0.5], ["O", "8i", 0.1286, 0.7932, 0.2427]], "relaxed_in": "r²SCAN", "starting_structure": "a measured one from the Crystallography Open Database", "before_relaxation": {"space_group": "Pbam", "cell": {"a": 7.905, "b": 8.428, "c": 6.005}, "sites": [["Bi", "4g", 0.1761, 0.3285, 0], ["Fe", "4e", 0, 0, 0.257], ["Fe", "4h", 0.149, 0.666, 0.5], ["O", "2d", 0, 0.5, 0.5], ["O", "4g", 0.143, 0.085, 0], ["O", "4h", 0.137, 0.082, 0.5], ["O", "8i", 0.127, 0.802, 0.243]]}}, "values": {"volume_Å3_per_atom": 13.55, "density_g_per_cm3": 6.41, "formation_energy_eV_per_atom": -1.554, "cohesive_energy_eV_per_atom": 4.81, "band_gap_eV": 1.63, "least_direct_gap_eV": 1.64, "formation_energy_with_spin_orbit_eV_per_atom": -1.498, "band_gap_with_spin_orbit_eV": 1.6, "magnetic_order": "antiferromagnetic", "net_spin_moment_μB_per_formula_unit": 0.0, "largest_atomic_spin_moment_μB": 3.82}, "measured": ["Measured at an unlisted temperature: a = 7.905 Å, b = 8.428 Å and c = 6.005 Å (Niizeki and Wachi, Zeitschrift für Kristallographie 127, 173, 1968; COD 9008148). The relaxed volume is 1.6% larger. In the measured cell, the relaxed fractional coordinates put every atom within 0.16 Å of its measured place."], "notes_on_the_results": {"notes": ["Relaxed Bi₂Fe₄O₉: space group Pbam, 30 atoms in the primitive cell, 13.55 Å³ per atom, 6.41 g/cm³", "Neighbours: Bi has 6 O (3 at 2.13 to 2.17, 1 at 2.47 and 2 at 3.04 Å) [4 more O at 3.61 to 3.65 Å]. Fe1 has 6 O (2 at 1.96, 2 at 2.03 and 2 at 2.06 Å) [FeO₆ octahedron, angles 81 to 97°]. Fe2 has 4 O (1 at 1.81, 1 at 1.84 and 2 at 1.91 Å) [FeO₄ tetrahedron, angles 105 to 113°]. O1 has 2 Fe at 1.81 Å (180° apart). O2 has 2 Fe at 2.06 Å and 2 Bi at 2.17 and 2.47 Å. O3 has 3 Fe (1 at 1.84 and 2 at 1.96 Å). O4 has 2 Fe at 1.91 and 2.03 Å and 2 Bi at 2.13 and 3.04 Å. The shortest Fe–Fe distance is 2.88 Å and Bi–Fe 3.35 Å.", "DFT ends in this structure both from the starting structure and from a learned potential's guess.", "Formation energy: −1.554 eV per atom, from rhombohedral Bi (space group R-3m), ferromagnetic bcc Fe (space group Im-3m) and O₂ molecules.", "Magnetism: antiferromagnetic, with no net moment. Spins are parallel out to 2.88 Å, and opposed in all of the Fe1–Fe1 pairs at 3.13 Å and in half of the Fe1–Fe2 pairs at 3.41 Å. The pairs that O bridges at over 140° are Fe–O–Fe at 3.62 Å (180°), all opposed. The moments within atomic spheres, whose radii are about 0.4 of each atom's shortest bond and so grow with it, are Fe1 ±3.82; Fe2 ±3.54 and ±3.50; O3 ±0.06; O4 ±0.19 and ±0.02 μB.", "This is the lowest state found from 47 collinear starts. On the structure relaxed from parallel spins, rougher runs with fewer k-points give the states these energies in meV per Fe, by the share of pairs that are opposed: this order (none of Fe1–Fe1 at 2.94 Å, all at 3.10 Å, half of Fe1–Fe2 at 3.39 Å and all of Fe2–Fe2 at 3.69 Å), −259; none of Fe1–Fe1 at 2.94 Å, all at 3.10 Å, all of Fe1–Fe2 at 3.39 Å and none of Fe2–Fe2 at 3.69 Å, −224; none of Fe1–Fe1 at 2.94 Å, none at 3.10 Å, all of Fe1–Fe2 at 3.39 Å and none of Fe2–Fe2 at 3.69 Å, −214; parallel, 0. With each relaxed and with the full k-points, this state lies 284 meV per Fe below parallel spins. The list leaves out further states, from −200 up.", "By our own fit to the orders' energies, the couplings compete. So a non-collinear order, which this search leaves out, may be lower.", "This order shifts atoms by up to 0.02 Å, which is averaged out in the structure above. Before that averaging, Fe1 has 6 O at 1.96 to 2.06 Å.", "Band gap (r²SCAN): 1.63 eV, indirect. The least direct gap is 1.64 eV. That is in the zone of the magnetic cell, which is twice as large as the crystal's primitive cell and folds its bands.", "Band gap in r²SCAN, with spin–orbit coupling: 1.60 eV, against 1.63 eV without it.", "Spin moments in μB with the coupling (and without it, on the same k-mesh), given without their signs, and started from the ground state's own along c: Fe 3.49 to 3.81 (3.49 to 3.82), O 0.00 to 0.19 (0.00 to 0.19). Orbital moments aren't counted.", "In r²SCAN the coupling raises the formation energy by 0.056 eV per atom, to −1.498."], "on_the_method": {"caveats": ["By our own fit to the orders' energies, the couplings compete. So a non-collinear order, which this search leaves out, may be lower."]}}, "run_times": {"this_calculation": ["The learned potential PET-OMat, first guess at the structure, which DFT may not use (30 atoms): 10 s on 4 vCPUs (AMD EPYC).", "r²SCAN single point, 21 runs: from 9 s (30 atoms, 36 k-points, light settings) to 2.6 min (30 atoms, 36 k-points, spin-polarised, light settings) on 4 vCPUs, summing to 18 min.", "r²SCAN single point, 29 runs (spin-polarised): from 8 s (30 atoms, 36 k-points, light settings) to 2.0 min (60 atoms, 54 k-points) on 16 vCPUs, summing to 11 min.", "r²SCAN single point, 6 runs (60 atoms, spin-polarised, light settings): from 3 s to 4 s (both of those: 18 k-points) on one H100 GPU, summing to 21 s.", "r²SCAN relaxation, 2 runs (54 k-points, spin-polarised): 36 s (30 atoms, 6 steps) and 2.1 min (60 atoms, 2 steps) on 16 vCPUs (Intel Xeon).", "r²SCAN relaxation, 3 runs (spin-polarised, 6 steps): from 74 s (30 atoms, 24 k-points) to 2.4 min (60 atoms, 16 k-points) on 4 vCPUs (Intel Xeon), summing to 6.0 min.", "r²SCAN relaxation (60 atoms, 24 k-points, spin-polarised, 8 steps): 9 s on one H100 GPU.", "r²SCAN single point with band energies, 2 runs (60 atoms, 54 k-points, spin-polarised): 85 s (bands at 18 k-points) and 4.8 min (bands at 40 k-points) on 16 vCPUs.", "r²SCAN+SOC single point with band energies (60 atoms, 8 k-points, bands at 11 k-points): 31 min on 16 vCPUs (Intel Xeon).", "Together these used 15 vCPU-hours and 30 s of an H100."]}}